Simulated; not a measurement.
{"formula": "Mg4Cu2Ga5", "space_group": "P2/m", "property": "orbital make-up of the electronic states", "method": {"name": "r²SCAN, with Löwdin's projections of the states", "program": "our DFT code", "known_error": "In our tests on 61 crystals, our DFT code and VASP agreed within 0.05 eV on a centre and 1 point on a share nine times in ten, but another choice of orbitals often changes a share by 10 to 60% of itself, and typically moves a centre by 0.1 eV, or by 0.3 for an early metal's d and 0.7 for a metal's p."}, "notes": ["Our DFT code projects the states on free atoms' orbitals, made orthogonal by Löwdin's method, and our own script averages over energy, so counts and shares are approximate.", "A shell's centre is the mean energy of the middle 80% of its filled states, over all its element's atoms, and its marks are the means around their 10% and 90% points. Its count includes its share of the bonds, so a formally empty shell has one too.", "Energies are from the Fermi level, and states are counted down to −12 eV, or −17 for Ga 4s and Ga 4p. A shell may have gaps between its marks, so its centre is a mean and needn't be a level. Weight in a distant band can pull a mark far out, and the centre too.", "Densities of states are of both spins, and are converged to about 5%, except beside narrow peaks and in dips. Those at the Fermi level are averaged over about 0.1 eV, so beside a steep edge they take in its tail.", "The rest of the states lies in shells that aren't named, such as most elements' outer s, or in no orbital, as between the atoms. Most metals' empty p shells aren't projected on, so their neighbours' counts and shares take in part of that weight."], "structure": {"cell": {"a": 6.733, "b": 3.123, "c": 8.905, "beta": 94.5}, "sites": [["Mg", "2m", 0.2388, 0, 0.5522], ["Mg", "2m", 0.3324, 0, 0.1179], ["Cu", "2n", 0.4382, 0.5, 0.3637], ["Ga", "1b", 0, 0.5, 0], ["Ga", "2n", 0.0667, 0.5, 0.3002], ["Ga", "2n", 0.3113, 0.5, 0.8314]], "relaxed_in": "r²SCAN", "starting_structure": "a calculated one from the Alexandria database"}, "values": {"filled_shells": {"Cu 3d": {"electrons_per_atom": 9.8, "centre_eV": -3.48, "lower_mark_eV": -4.2, "upper_mark_eV": -2.6}, "Ga 4s": {"electrons_per_atom": 1.3, "centre_eV": -6.23, "lower_mark_eV": -9.6, "upper_mark_eV": -1.6}, "Ga 4p": {"electrons_per_atom": 2.6, "centre_eV": -3.41, "lower_mark_eV": -7.8, "upper_mark_eV": -0.6}}, "states_at_the_fermi_level_per_eV_per_atom": 0.29, "mean_states_per_eV_per_atom_in_ranges_from_the_fermi_level": {"−1.5 to 0 eV": 0.32, "−0.3 to 0 eV": 0.3, "0 to 0.3 eV": 0.3, "0 to 1.5 eV": 0.31}, "shares_at_the_fermi_level_percent": {"Ga 4p": 56, "Ga 4s": 14, "Cu 3d": 4, "the rest": 26}, "states_at_the_fermi_level_per_eV_per_atom_of_its_element": {"Cu 3d": 0.06, "Ga 4s": 0.089, "Ga 4p": 0.36}}, "ground_state": {"method": "r²SCAN", "program": "our DFT code", "energy_above_hull_meV_per_atom": 74, "magnetic_order": "none"}, "notes_on_the_results": {"notes": ["Within 1.5 eV of the Fermi level the density of states, per eV and atom and averaged over about 0.1 eV, is highest (0.36) at −1.45 eV. Within 1.5 eV of the Fermi level it is lowest (0.28) at +0.05 eV."]}, "run_times": {"this_property": ["Our DFT code, r²SCAN single point with density of states (11 atoms, 264 k-points, 1,680-point k-mesh for the density of states): 38 s on 16 vCPUs (AMD EPYC)."]}}